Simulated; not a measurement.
{"formula": "Mg2Pt5In", "space_group": "Pbam", "property": "relaxed structure and formation energy", "method": {"name": "r²SCAN", "program": "our DFT code", "known_error": "On alloys and other crystals with few anions or none in our tests, it missed measured formation enthalpies by 0.05 eV per atom and volumes by 1.5% on average. Its competing phases and elements may have used any of our builds. Put on one zero, their energies agreed within 0.13 meV per atom in nine of ten, but about one magnetic run in fifty ended in another state."}, "notes": ["A learned potential took the relaxation's first steps, and DFT finished it. No distortion of lower symmetry was looked for, except any that an order of spins or orbitals brings, so the crystal may be unstable against one.", "The values with spin–orbit coupling rest on a further run, with no atom moved. All the others leave it out. In our tests on six compounds, our DFT code and VASP differed by 0.01 eV per atom on average in the coupling's effect on the formation energy.", "The hull is built from a list of measured and predicted phases of these elements, in the same method. Most of those were relaxed by a learned potential and then loosely by DFT, which in a few left the potential's cell as it was.", "In our tests the cohesive energies of 22 transition metals missed by 0.4 eV per atom on average, and a compound carries its elements' errors in proportion.", "The states at the Fermi level are averaged over about 0.1 eV.", "A label such as Pt1 counts that element's sites, in the structure's order.", "The formation energy is relative to hcp Mg, fcc Pt and tetragonal In.", "Our list of phases has no other structure of this formula, so none was compared."], "values": {"formation_energy_eV_per_atom": -0.734, "energy_above_hull_meV_per_atom": 0, "cohesive_energy_eV_per_atom": 5.01, "band_gap_eV": 0.0, "states_at_fermi_level_per_eV_per_atom": 0.36, "unenhanced_sommerfeld_coefficient_mJ_per_K2_per_mol_of_atoms": 0.85, "density_g_per_cm3": 14.96, "volume_Å3_per_atom": 15.8, "magnetic_order": "none", "formation_energy_with_spin_orbit_eV_per_atom": -0.698, "band_gap_with_spin_orbit_eV": 0.0, "states_at_fermi_level_with_spin_orbit_per_eV_per_atom": 0.36, "dimensions_of_bonding": 3, "is_polar": false, "nearest_neighbours_Å": {"Mg–Pt": 2.7, "Pt–In": 2.74}, "neighbours": {"Mg": "10 Pt at 2.70 to 2.91 Å and 2 In at 3.01 Å [cuboctahedron]", "Pt1": "2 In at 2.80 Å, 4 Mg at 2.80 Å and 6 Pt (2 at 2.81 and 4 at 2.85 Å) [cuboctahedron]", "Pt2": "4 Mg at 2.70 to 2.91 Å, 2 In at 2.74 Å and 6 Pt (4 at 2.85 and 2 at 2.88 Å) [cuboctahedron]", "Pt3": "4 Mg (2 at 2.75 and 2 at 2.78 Å), 1 In at 2.76 Å and 7 Pt at 2.80 to 2.88 Å [cuboctahedron]", "In": "8 Pt (4 at 2.74, 2 at 2.76 and 2 at 2.80 Å) and 4 Mg at 3.01 Å [cuboctahedron]"}, "shortest_distances_of_other_pairs_Å": {"Mg–Mg": 3.76}, "lowest_mixture_of_other_formulas": [{"formula": "MgPt3", "space_group": "Pm-3m", "share_of_atoms": 0.375, "formation_energy_eV_per_atom": -0.625, "structure_is_from": "the Materials Project"}, {"formula": "Pt3In2", "space_group": "P6_3/mmc", "share_of_atoms": 0.312, "formation_energy_eV_per_atom": -0.583, "structure_is_from": "the Materials Project"}, {"formula": "MgPt", "space_group": "P4/mmm", "share_of_atoms": 0.312, "formation_energy_eV_per_atom": -0.912, "structure_is_by_analogy": true}], "energy_above_that_mixture_meV_per_atom": -32}, "structure": {"cell": {"a": 5.596, "b": 11.133, "c": 4.059}, "sites": [["Mg", "4g", 0.2109, 0.1375, 0], ["Pt", "2b", 0, 0, 0.5], ["Pt", "4g", 0.2304, 0.3813, 0], ["Pt", "4h", 0.0302, 0.7476, 0.5], ["In", "2d", 0, 0.5, 0.5]], "relaxed_in": "r²SCAN", "before_relaxation": {"source": "a calculated one from the Alexandria database", "space_group": "Pbam", "cell": {"a": 5.652, "b": 11.21, "c": 4.091}, "sites": [["Mg", "4g", 0.2104, 0.1375, 0], ["Pt", "2b", 0, 0, 0.5], ["Pt", "4g", 0.2301, 0.3812, 0], ["Pt", "4h", 0.0311, 0.7478, 0.5], ["In", "2d", 0, 0.5, 0.5]]}}, "notes_on_the_results": {"notes": ["The relaxed crystal is itself among the listed phases, one from Alexandria.", "No lower state came from starting with parallel spins."]}, "run_times": {"relaxation_and_ground_state": ["The learned potential PET-MAD, first guess at the structure, which DFT may not use (16 atoms): 10 s on 4 vCPUs (AMD EPYC).", "Our DFT code, r²SCAN single point, 2 runs (16 atoms): 12 s (32 k-points, spin-polarised) and 22 s (140 k-points, light settings) on 4 vCPUs (AMD EPYC).", "Our DFT code, r²SCAN single point, 3 runs (16 atoms): from 10 s (140 k-points, spin-polarised, light settings) to 15 s (378 k-points) on 16 vCPUs (AMD EPYC), summing to 38 s.", "Our DFT code, r²SCAN relaxation (16 atoms, 168 k-points, 5 steps): 7 s on 16 vCPUs (AMD EPYC).", "Our DFT code, r²SCAN single point with band energies (16 atoms, 180 k-points, bands at 170 k-points): 21 s on 16 vCPUs (AMD EPYC).", "Our DFT code, r²SCAN single point with density of states (16 atoms, 108 k-points, 864-point k-mesh for the density of states): 18 s on 16 vCPUs (AMD EPYC).", "Our DFT code, r²SCAN+SOC single point with density of states (16 atoms, 108 k-points, 864-point k-mesh for the density of states): 54 s on 16 vCPUs (AMD EPYC).", "Together these used 40 vCPU-minutes."]}}